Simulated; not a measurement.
{"formula": "Sc2S3", "space_group": "Fddd", "property": "point defect", "of": {"defect": "interstitial H"}, "method": {"name": "HSE06 supercell at one k-point, with the atoms held where r²SCAN left them after a search in PBEsol, and corrected for its size", "program": "VASP 6.6.1, with our DFT code for the band gap and the permittivities, and pydefect 0.10.1 for the correction", "known_error": "Hydrogen's levels were 0.09 eV from measured ones on average in eight semiconductors."}, "notes": ["Charges from +1 to −1 were calculated, in a supercell of 60 atoms whose images lie 10.4 Å apart. There, at one mean-value k-point, away from Γ, VASP relaxed 13 defect structures with PBEsol, and then, with r²SCAN, the best at each charge that the defect held. A relaxation stops, often at its first step in the second functional, once it is predicted to gain under 4 meV more in the first or 8 meV in the second, and that gain is counted. One that runs out of steps may have up to 50 meV left. The size correction (after Kumagai and Oba) uses a static permittivity of 19 to 20 by axis.", "Only its likeliest places were calculated, so a lower one may have been missed. Only the nearest neighbours are listed, so longer bonds may be left out.", "A shallow level's depth isn't the hybrid's own, since the model takes its mass and permittivity from the study in r²SCAN.", "The remaining notes are on the crystal's structure and ground state.", "The gap in r²SCAN is typically 20 to 30% too narrow, by our tests."], "values": {"host_band_gap_eV": 1.99, "stable_charges": [1, 0], "transition_levels": [{"charges": "+1/0", "above_valence_band_eV": 1.97, "below_conduction_band_eV": 0.02, "kind": "shallow donor"}]}, "structure": {"origin_choice": 2, "cell": {"a": 7.414, "b": 10.418, "c": 22.121}, "sites": [["Sc", "16g", 0.125, 0.125, 0.0414], ["Sc", "16g", 0.125, 0.125, 0.3775], ["S", "16e", 0.3654, 0.125, 0.125], ["S", "32h", 0.1166, 0.3702, 0.2056]], "relaxed_in": "r²SCAN", "starting_structure": "a calculated one from the Materials Project"}, "ground_state": {"method": "r²SCAN", "program": "our DFT code", "energy_above_hull_meV_per_atom": 0, "magnetic_order": "none"}, "notes_on_the_results": {"notes": ["VASP then ran HSE06 on three of the defect's structures and on the perfect cell, with the atoms held. Those are the states that were stable in r²SCAN or might become so, and the hybrid hasn't tested any other charge. The valence-band top is the perfect cell's highest level, moved by r²SCAN's step from its k-point to the true top, and the gap of 2.0 eV is HSE06's by our DFT code.", "As the Fermi level rises through the gap, the defect's charge goes from +1 to 0. (+1/0) is shallow: no deeper state of its electron was found, and a hydrogen-like model with a calculated band mass of 0.57 free-electron masses binds it by roughly 0.02 eV. No negative state was found to be stable in the gap (though the crossing (+1/−1) lies only 0.03 eV inside the conduction band).", "Counting from the valence-band top, the study from r²SCAN's energies, in the same gap, has (+1/−1) at 1.92 eV.", "At a charge of +1, it has 1 S at 1.38 Å."]}, "run_times": {"this_property": ["Our DFT code, r²SCAN single point (20 atoms, 24 k-points): 10 s on 4 vCPUs (AMD EPYC).", "Our DFT code, HSE06 single point (20 atoms, 48 k-points): 1.7 min on 32 vCPUs (AMD EPYC).", "Our DFT code, r²SCAN single point with band energies (20 atoms, 63 k-points, bands at 4 k-points): 13 s on 4 vCPUs (AMD EPYC).", "Our DFT code, r²SCAN DFPT Γ-point phonons, permittivity and Born charges with their ground state (20 atoms, 48 k-points, further k-points of its own for the field's response): 70 s on 16 vCPUs (AMD EPYC).", "pydefect, finite-size charge corrections, 15 runs: 2 to 3 s each on 4 vCPUs (AMD EPYC), summing to 35 s.", "Its runs, timed or not, include those on the perfect crystal, and the semilocal search for the defect's structures."]}}